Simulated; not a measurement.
{"formula": "CdAlBiTe", "space_group": "R3m", "property": "relaxed structure and formation energy", "method": {"name": "r²SCAN+rVV10", "program": "dft", "known_error": "On compounds with a large volume per atom in our tests, it missed measured formation enthalpies by 0.06 eV per atom and volumes by 1.7% on average. Its competing phases and elements may have used any of our builds. Put on one zero, their energies agreed within 0.13 meV per atom in nine of ten, but about one magnetic run in fifty ended in another state."}, "notes": ["A learned potential took the relaxation's first steps, and DFT finished it. No distortion of lower symmetry was looked for, except any that an order of spins or orbitals brings, so the crystal may be unstable against one.", "The hull is built from a list of measured and predicted phases of these elements, in the same method. Most of those were relaxed by a learned potential and then loosely by DFT, which in a few left the potential's cell as it was.", "Without spin–orbit coupling, which lowers free atoms of Tl, Pb, Bi and Po, the cohesive energy is too high.", "The formation energy is relative to hcp Cd, fcc Al, rhombohedral Bi and trigonal Te.", "Our list of phases has no other structure of this formula, so none was compared.", "Without spin–orbit coupling, the gap in r²SCAN+rVV10 of a compound of Pb, Bi or Po can be far wider than the real one, as it is in PbTe and Bi₂Te₃.", "With spin–orbit coupling a gap in r²SCAN+rVV10 is usually too narrow, so it needn't be nearer the real one than the gap without."], "caution": "Some of these results are doubtful; see the notes after them.", "values": {"formation_energy_eV_per_atom": -0.246, "energy_above_hull_meV_per_atom": 12, "cohesive_energy_eV_per_atom": 2.78, "band_gap_eV": 0.44, "gap_is_direct": true, "least_direct_gap_eV": 0.44, "density_g_per_cm3": 5.98, "volume_Å3_per_atom": 33.05, "magnetic_order": "none", "formation_energy_with_spin_orbit_eV_per_atom": -0.224, "band_gap_with_spin_orbit_eV": 0.0, "states_at_fermi_level_with_spin_orbit_per_eV_per_atom": 0.001, "dimensions_of_bonding": 3, "is_polar": true, "nearest_neighbours_Å": {"Al–Te": 2.65, "Al–Bi": 2.75, "Cd–Te": 2.83}, "neighbours": {"Cd": "3 Te at 2.83 Å and 1 Bi at 2.85 Å [CdTe₃Bi tetrahedron, angles 106 to 113°]", "Al": "1 Te at 2.65 Å and 3 Bi at 2.75 Å [AlTeBi₃ tetrahedron]", "Bi": "3 Al at 2.75 Å and 1 Cd at 2.85 Å", "Te": "1 Al at 2.65 Å and 3 Cd at 2.83 Å [TeAlCd₃ tetrahedron, angles 106 to 113°]"}, "lowest_mixture_of_other_formulas": [{"formula": "CdTe", "space_group": "F-43m", "share_of_atoms": 0.5, "formation_energy_eV_per_atom": -0.517, "structure_is_from": "the Materials Project"}, {"formula": "Al", "share_of_atoms": 0.25}, {"formula": "Bi", "share_of_atoms": 0.25}], "energy_above_that_mixture_meV_per_atom": 12}, "structure": {"cell": {"a": 4.523, "c": 22.387}, "sites": [["Cd", "3a", 0, 0, 0], ["Al", "3a", 0, 0, 0.4989], ["Bi", "3a", 0, 0, 0.1271], ["Te", "3a", 0, 0, 0.6175]], "relaxed_in": "r²SCAN+rVV10", "before_relaxation": {"source": "a calculated one, made by putting other elements into a structure from the Materials Project or the Crystallography Open Database and relaxing it with the learned potential PET-OMat", "space_group": "R3m", "cell": {"a": 4.608, "c": 22.843}, "sites": [["Cd", "3a", 0, 0, 0], ["Al", "3a", 0, 0, 0.5002], ["Bi", "3a", 0, 0, 0.1273], ["Te", "3a", 0, 0, 0.6176]]}}, "notes_on_the_results": {"notes": ["The values with spin–orbit coupling rest on a further run, with no atom moved. All the others leave it out. In our tests on four compounds of Pb, formation energies lay 0.12 eV per atom below measured enthalpies on average without the coupling, and 0.03 below with it. The states at the Fermi level that it has with the coupling are averaged over about 0.1 eV, and the mesh of k-points doesn't resolve so few.", "With a gap as narrow as this crystal's, r²SCAN+rVV10 can put the wrong valley lowest, as it does in Ge.", "Through its 3 Te, Cd shares corners with 6 Cd (Cd–Te–Cd 106°). That count leaves out Al and Bi.", "No moments survive from a start with parallel spins.", "The band gap is direct, at Γ.", "With spin–orbit coupling it has no gap, as the valence and conduction bands touch."]}, "run_times": {"relaxation_and_ground_state": ["r²SCAN+rVV10 single point, 3 runs (4 atoms): from 5 s (64 k-points, spin-polarised) to 7 s (108 k-points) on 4 vCPUs (AMD EPYC), summing to 17 s.", "r²SCAN+rVV10 relaxation (4 atoms, 196 k-points, 6 steps): 23 s on 4 vCPUs (Intel Xeon).", "r²SCAN+rVV10 single point with band energies, 2 runs (4 atoms, 196 k-points): 7 s (bands at 3 k-points) and 15 s (bands at 98 k-points) on 4 vCPUs.", "r²SCAN+rVV10+SOC single point with band energies (4 atoms, 108 k-points, bands at 7 k-points): 14 s on 4 vCPUs (AMD EPYC).", "r²SCAN+rVV10+SOC single point with band energies (4 atoms, 108 k-points, with a search for the band edges over many further k-points): 3 s on 16 vCPUs (AMD EPYC).", "r²SCAN+rVV10+SOC single point with density of states (4 atoms, 1,323 k-points): 50 s on 16 vCPUs (AMD EPYC).", "Together these used 19 vCPU-minutes."]}}